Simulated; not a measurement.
{"formula": "PdPt2Zn", "space_group": "Cmmm", "property": "relaxed structure and formation energy", "method": {"name": "r²SCAN", "program": "our DFT code", "known_error": "On alloys and other crystals with few anions or none in our tests, it missed measured formation enthalpies by 0.05 eV per atom and volumes by 1.5% on average. Its competing phases and elements may have used any of our builds. Put on one zero, their energies agreed within 0.13 meV per atom in nine of ten, but about one magnetic run in fifty ended in another state."}, "notes": ["A learned potential took the relaxation's first steps, and DFT finished it. No distortion of lower symmetry was looked for, except any that an order of spins or orbitals brings, so the crystal may be unstable against one.", "The values with spin–orbit coupling rest on a further run, with no atom moved. All the others leave it out. In our tests on six compounds, our DFT code and VASP differed by 0.01 eV per atom on average in the coupling's effect on the formation energy.", "The hull is built from a list of measured and predicted phases of these elements, in the same method. Most of those were relaxed by a learned potential and then loosely by DFT, which in a few left the potential's cell as it was.", "In our tests the cohesive energies of 22 transition metals missed by 0.4 eV per atom on average, and a compound carries its elements' errors in proportion.", "The states at the Fermi level are averaged over about 0.1 eV.", "The formation energy is relative to fcc Pd (ferromagnetic in r²SCAN, unlike the real metal; the moments lower that metal by about 10 meV per Pd atom), fcc Pt and hcp Zn.", "Our list of phases has no other structure of this formula, so none was compared."], "values": {"formation_energy_eV_per_atom": -0.353, "energy_above_hull_meV_per_atom": 20, "cohesive_energy_eV_per_atom": 4.59, "band_gap_eV": 0.0, "states_at_fermi_level_per_eV_per_atom": 0.77, "unenhanced_sommerfeld_coefficient_mJ_per_K2_per_mol_of_atoms": 1.81, "density_g_per_cm3": 15.92, "volume_Å3_per_atom": 14.66, "magnetic_order": "none", "formation_energy_with_spin_orbit_eV_per_atom": -0.336, "band_gap_with_spin_orbit_eV": 0.0, "states_at_fermi_level_with_spin_orbit_per_eV_per_atom": 0.77, "dimensions_of_bonding": 3, "is_polar": false, "nearest_neighbours_Å": {"Pd–Pt": 2.72, "Pt–Zn": 2.72}, "neighbours": {"Pd": "8 Pt at 2.72 Å, 2 Zn at 2.78 Å and 2 Pd at 2.81 Å [cuboctahedron]", "Pt": "4 Pd at 2.72 Å, 4 Zn at 2.72 Å and 4 Pt (2 at 2.78 and 2 at 2.81 Å) [cuboctahedron]", "Zn": "8 Pt at 2.72 Å, 2 Pd at 2.78 Å and 2 Zn at 2.81 Å [cuboctahedron]"}, "lowest_mixture_of_other_formulas": [{"formula": "PdPt12Zn3", "space_group": "P4/mmm", "share_of_atoms": 0.444, "formation_energy_eV_per_atom": -0.296, "structure_is_from": "Alexandria"}, {"formula": "Pd2Zn", "space_group": "Pnma", "share_of_atoms": 0.333, "formation_energy_eV_per_atom": -0.48, "structure_is_from": "the Materials Project"}, {"formula": "Pt3Zn", "space_group": "Pm-3m", "share_of_atoms": 0.222, "formation_energy_eV_per_atom": -0.364, "structure_is_from": "the Materials Project"}], "energy_above_that_mixture_meV_per_atom": 20}, "structure": {"cell": {"a": 5.558, "b": 7.499, "c": 2.813}, "sites": [["Pd", "2a", 0, 0, 0], ["Pt", "4f", 0.25, 0.25, 0.5], ["Zn", "2b", 0.5, 0, 0]], "relaxed_in": "r²SCAN", "before_relaxation": {"source": "a calculated one, made by putting other elements into a structure from the Materials Project or the Crystallography Open Database and relaxing it with the learned potential PET-OMat", "space_group": "Cmmm", "cell": {"a": 5.567, "b": 7.625, "c": 2.841}, "sites": [["Pd", "2a", 0, 0, 0], ["Pt", "4f", 0.25, 0.25, 0.5], ["Zn", "2b", 0.5, 0, 0]]}}, "notes_on_the_results": {"notes": ["No lower state came from starting with parallel or opposed spins."]}, "run_times": {"relaxation_and_ground_state": ["Our DFT code, r²SCAN single point, 16 runs: from 6 s (4 atoms, 600 k-points, light settings) to 24 s (8 atoms, 320 k-points, spin-polarised, light settings) on 4 vCPUs (AMD EPYC), summing to 3.3 min.", "Our DFT code, r²SCAN single point (8 atoms, 330 k-points, spin-polarised, light settings): 7 s on 16 vCPUs (AMD EPYC).", "Our DFT code, r²SCAN relaxation (4 atoms, 640 k-points, 6 steps): 11 s on 4 vCPUs (AMD EPYC).", "Our DFT code, r²SCAN relaxation (4 atoms, 3,456 k-points, 6 steps): 17 s on 16 vCPUs (AMD EPYC).", "Our DFT code, r²SCAN single point with band energies (4 atoms, 686 k-points, bands at 553 k-points): 13 s on 4 vCPUs (AMD EPYC).", "Our DFT code, r²SCAN single point with density of states (4 atoms, 2,662 k-points): 24 s on 4 vCPUs (AMD EPYC).", "Our DFT code, r²SCAN+SOC single point with density of states (4 atoms, 2,662 k-points): 22 s on 16 vCPUs (AMD EPYC).", "Together these used 29 vCPU-minutes."]}}